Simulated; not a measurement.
{"formula": "KRhUS3", "space_group": "Cmcm", "property": "electric field gradients and quadrupole couplings", "method": {"name": "r²SCAN", "program": "dft", "known_error": "In our tests on 74 crystals, none a known magnet or with a U, 83 quadrupole couplings lay typically 10% from the measured ones, but small ones can be far off, and in four salts with nearly degenerate d orbitals Fe's Mössbauer splittings were mostly 1.6 to 3 times too large."}, "notes": ["The gradients are for atoms at rest. Vzz is the tensor's principal value of largest size. A coupling is the size of eQVzz/h, for the isotope's tabulated quadrupole moment Q (Stone, IAEA, INDC(NDS)-0833, 2021). A site's number counts its element's sites in the structure's order.", "Spin–orbit coupling is left out, which can move the gradients at and beside U. In our tests it moved some heavy elements' by next to nothing, and Bi's in Bi₂Se₃ by over half.", "The gradients are those of the magnetic state, whose order, uneven filling of the orbitals or slight distortion can give a site a gradient or an asymmetry that the structure's symmetry forbids. Where it makes a site's atoms differ, the largest is given. An NQR line leaves out the hyperfine field of that order, which would split it.", "The remaining notes are on the crystal's structure and ground state.", "A partly filled 5f shell has several states in r²SCAN, and a calculation can end in one that is up to 0.1 eV per atom above the lowest, with another gap and another ranking of the magnetic orders.", "The ground state's moments on uranium are the spins alone, without the orbital moments that spin–orbit coupling brings. The real moments on uranium, and their order, may be quite different, or they may vanish.", "r²SCAN puts the filled 5f levels of uranium too high and the empty ones too low, which can close a gap, and then makes its magnetic order unreliable.", "r²SCAN can give a metal moments that are too large, or that the real one lacks, and can choose the wrong order."], "caution": "Some of these results are doubtful; see the notes after them.", "structure": {"cell": {"a": 3.73, "b": 14.517, "c": 10.159}, "sites": [["K", "4c", 0, 0.2558, 0.25], ["Rh", "4c", 0, 0.5312, 0.25], ["U", "4a", 0, 0, 0], ["S", "4c", 0, 0.9365, 0.25], ["S", "8f", 0, 0.3722, 0.5572]], "relaxed_in": "r²SCAN", "starting_structure": "a calculated one from the Alexandria database"}, "values": {"sites": {"K": {"Vzz_1e21_V_per_m2": 1.11, "asymmetry": 0.47, "Vzz_axis": "along a", "isotope": "39K", "quadrupole_coupling_size_MHz": 1.62, "highest_NQR_line_MHz": 0.837}, "Rh": {"Vzz_1e21_V_per_m2": -11.3, "asymmetry": 0.68}, "U": {"Vzz_1e21_V_per_m2": null}, "S1": {"Vzz_1e21_V_per_m2": 8.5, "asymmetry": 0.67, "isotope": "33S", "quadrupole_coupling_size_MHz": 14.3, "highest_NQR_line_MHz": 7.64}, "S2": {"Vzz_1e21_V_per_m2": 6.09, "asymmetry": 0.21, "isotope": "33S", "quadrupole_coupling_size_MHz": 10.2, "highest_NQR_line_MHz": 5.15}}}, "ground_state": {"method": "r²SCAN", "program": "dft", "energy_above_hull_meV_per_atom": 47, "magnetic_order": "ferromagnetic", "kind_of_order_is_decided_in_this_method": false}, "notes_on_the_results": {"notes": ["In 10²¹ V/m², Vzz comes out as −22.2 (asymmetry 0.74) at U. That isn't given as a value, since the f shell may be partly filled, and this calculation can't be relied on for which of its orbitals are filled.", "At Rh, S1 and S2, a coarser mesh of k-points may change the gradient by up to a quarter, or by 0.04 × 10²¹ V/m² where it is small.", "The remaining notes are on the crystal's structure and ground state.", "The magnetic order is undecided, since the lowest states are too close to rank with confidence."]}, "run_times": {"this_property": ["r²SCAN single point with electric field gradients, 2 runs (12 atoms, spin-polarised): 37 s (432 k-points) and 57 s (800 k-points) on 16 vCPUs (AMD EPYC)."]}}